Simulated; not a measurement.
{"formula": "HgMn(SCN)4", "space_group": "I-4", "property": "orbital make-up of the electronic states", "method": {"name": "r²SCAN, with Löwdin's projections of the states", "program": "our DFT code", "known_error": "In our tests on 61 crystals, our DFT code and VASP agreed within 0.05 eV on a centre and 1 point on a share nine times in ten, but another choice of orbitals often changes a share by 10 to 60% of itself, and typically moves a centre by 0.1 eV, or by 0.3 for an early metal's d and 0.7 for a metal's p."}, "notes": ["Our DFT code projects the states on free atoms' orbitals, made orthogonal by Löwdin's method, and our own script averages over energy, so counts and shares are approximate.", "A shell's centre is the mean energy of the middle 80% of its filled states, over all its element's atoms, and its marks are the means around their 10% and 90% points. Its count includes its share of the bonds, so a formally empty shell has one too.", "What a shell has below the lowest energy that is counted, as in the 2s bands of N, O and F, is left out, so its count can be short.", "Energies are from the valence-band top, and states are counted down to −12 eV, or −17 for Hg 5d. A shell may have gaps between its marks, so its centre is a mean and needn't be a level. Weight in a distant band can pull a mark far out, and the centre too.", "The shares of the highest filled and the lowest empty state are means over any states that are degenerate with them. Those within 0.3 eV can differ, since a flatter band nearby can outweigh that state.", "These states are calculated without spin–orbit coupling, which would split Hg 5d.", "The remaining notes are on the crystal's structure and ground state.", "r²SCAN can choose the wrong magnetic order, or give one to a crystal that really has none."], "caution": "Some of these results are doubtful; see the notes after them.", "values": {"filled_shells": {"Hg 5d": {"electrons_per_atom": 10.0, "centre_eV": -6.12, "lower_mark_eV": -7.2, "upper_mark_eV": -4.5}, "Mn 3d": {"electrons_per_atom": 5.2, "centre_eV": -1.62, "lower_mark_eV": -5.5, "upper_mark_eV": -0.2}, "C 2p": {"electrons_per_atom": 2.1, "centre_eV": -4.33, "lower_mark_eV": -5.7, "upper_mark_eV": -3.3}, "N 2p": {"electrons_per_atom": 3.8, "centre_eV": -4.0, "lower_mark_eV": -6.7, "upper_mark_eV": -0.8}, "S 3p": {"electrons_per_atom": 4.3, "centre_eV": -2.58, "lower_mark_eV": -6.7, "upper_mark_eV": -0.5}}, "shares_within_0.3_eV_of_the_valence_band_top_percent": {"Mn 3d": 42, "S 3p": 32, "N 2p": 16, "C 2p": 3, "Hg 5d": 1, "the rest": 6}, "shares_within_0.3_eV_of_the_conduction_band_bottom_percent": {"S 3p": 21, "N 2p": 14, "C 2p": 10, "Mn 3d": 7, "the rest": 49}, "shares_of_the_highest_filled_state_percent": {"Mn 3d": 42, "S 3p": 32, "N 2p": 16, "C 2p": 2, "Hg 5d": 1, "the rest": 7}, "shares_of_the_lowest_empty_state_percent": {"S 3p": 21, "N 2p": 11, "C 2p": 8, "Mn 3d": 5, "the rest": 55}}, "structure": {"cell": {"a": 11.345, "c": 4.422}, "sites": [["Hg", "2a", 0, 0, 0], ["Mn", "2c", 0, 0.5, 0.25], ["C", "8g", 0.0785, 0.271, 0.8799], ["N", "8g", 0.0481, 0.3565, 0.0048], ["S", "8g", 0.1237, 0.1534, 0.7003]], "relaxed_in": "r²SCAN", "starting_structure": "a calculated one from the Materials Project"}, "ground_state": {"method": "r²SCAN", "program": "our DFT code", "energy_above_hull_meV_per_atom": 260, "magnetic_order": "antiferromagnetic"}, "notes_on_the_results": {"notes": ["The rest of the states lies in shells that aren't named, such as most elements' outer s, or in no orbital, as between the atoms. At the conduction-band bottom it is so large that the named shells are a poor description. Most metals' empty p shells aren't projected on, so their neighbours' counts and shares take in part of that weight.", "The remaining notes are on the crystal's structure and ground state.", "Without a U, the gap in r²SCAN of a compound with moments on an open d shell can be several times too narrow."]}, "run_times": {"this_property": ["Our DFT code, r²SCAN single point with density of states (28 atoms, 108 k-points, 676-point k-mesh for the density of states, spin-polarised): 4.5 min on 16 vCPUs (AMD EPYC)."]}}